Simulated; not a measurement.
{"formula": "CsSCN", "space_group": "Pnma", "property": "relaxed structure and ground state", "method": {"name": "PBE0", "program": "dft", "in_general": "The crystal is relaxed with density functional theory in a plane-wave PAW code, using PBE0, a hybrid functional with a quarter of exact exchange, with spin. DFT starts from a learned potential's guess (PET-MAD or PET-OMat) where that lies near the starting structure, and from the starting structure too where the guess goes far. A few collinear magnetic orders are tried wherever a moment survives, and the relaxation keeps the starting symmetry unless such an order lowers it. All this is at 0 K, for perfectly ordered crystals, without zero-point energy, spin–orbit coupling, a Hubbard U or long-range dispersion forces. Here r²SCAN relaxes each crystal first and searches its magnetic orders. PBE0 then relaxes it again on a coarser k-mesh, and its energy is corrected to the usual mesh by the change that r²SCAN shows between the two. In HSE06, where we tested it, that leaves an error of about 2 meV per atom in an insulator, and up to 20 in a metal. Where both functionals give a crystal no moments and a gap of over 0.15 eV, and r²SCAN shows that the coarser mesh displaces its structure, that is corrected in the same way."}, "values": {"volume_Å3_per_atom": 28.0, "density_g_per_cm3": 2.83, "formation_energy_eV_per_atom": -0.474, "band_gap_eV": 6.17, "least_direct_gap_eV": 6.22, "magnetic_order": "none"}, "structure": {"cell": {"a": 8.197, "b": 6.49, "c": 8.42}, "sites": [["Cs", "4c", 0.1804, 0.25, 0.1017], ["C", "4c", 0.1823, 0.25, 0.5559], ["N", "4c", 0.293, 0.25, 0.4677], ["S", "4c", 0.0301, 0.25, 0.6814]], "relaxed_in": "PBE0", "starting_structure": "a calculated one from the Materials Project", "before_relaxation": {"space_group": "Pnma", "cell": {"a": 8.129, "b": 6.44, "c": 8.51}, "sites": [["Cs", "4c", 0.1805, 0.25, 0.1048], ["C", "4c", 0.1735, 0.25, 0.5589], ["N", "4c", 0.285, 0.25, 0.4678], ["S", "4c", 0.0241, 0.25, 0.6874]]}}, "notes_on_the_results": {"notes": ["Relaxed CsSCN: space group Pnma, 16 atoms in the primitive cell, 28.00 Å³ per atom, 2.83 g/cm³", "Neighbours: Cs has 4 N (1 at 3.22, 1 at 3.23 and 2 at 3.44 Å), 3 C (2 at 3.46 and 1 at 3.82 Å) and 6 S at 3.73 to 4.10 Å [2 more C at 4.29 to 4.32 Å]. C has 1 N at 1.17 Å, 1 S at 1.64 Å (N–C–S 179°) and 2 Cs at 3.46 Å. N has 1 C at 1.17 Å and 4 Cs (1 at 3.22, 1 at 3.23 and 2 at 3.44 Å). S has 1 C at 1.64 Å and 6 Cs at 3.73 to 4.10 Å.", "Formation energy: −0.474 eV per atom, from bcc Cs (space group Im-3m), graphite (space group P6_3/mmc), N₂ molecules and orthorhombic S₈ (space group Fddd).", "Magnetism: no moments.", "r²SCAN had relaxed the crystal to 26.71 Å³ per atom.", "Band gap (PBE0): 6.17 eV, indirect, from the zone-boundary point k = (0, 0.5, 0.5) to Γ. The least direct gap is 6.22 eV, at Γ. On this structure r²SCAN's gap is 4.85 eV, and direct, at a point near k = (0, 0.27, 0.5). Here k is in the reciprocal axes of the conventional cell."]}, "run_times": {"this_calculation": ["r²SCAN single point, 4 runs (16 atoms): from 8 s (8 k-points) to 16 s (24 k-points, spin-polarised) on 4 vCPUs (Intel Xeon), summing to 51 s.", "r²SCAN relaxation (16 atoms, 24 k-points, 5 steps): 12 s on 4 vCPUs (Intel Xeon).", "PBE0 relaxation (16 atoms, 8 k-points, 6 steps): 27 s on 16 vCPUs (AMD EPYC).", "r²SCAN single point with band energies, 2 runs (16 atoms, 24 k-points): 5 s (bands at 58 k-points) and 8 s (bands at 37 k-points) on 16 vCPUs (AMD EPYC).", "r²SCAN single point with band energies, 3 runs (16 atoms, 24 k-points): from 10 s (bands at 7 k-points) to 15 s (bands at 27 k-points) on 4 vCPUs (Intel Xeon), summing to 35 s.", "PBE0 single point with band energies (16 atoms, 3×3×3 k-mesh, bands at 4 k-points): 31 s on 16 vCPUs (Intel Xeon).", "Together these used 25 vCPU-minutes."]}}